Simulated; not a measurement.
{"formula": "C12H10CuIN4", "space_group": "P-1", "property": "refractive index and optical absorption", "method": {"name": "r²SCAN+rVV10 by independent particles, moved to HSE06's gap, without excitons, local fields, phonons or spin–orbit coupling", "program": "dft", "known_error": "In our tests on three crystals of molecules or rare-gas atoms the refractive index was 6 to 9% too high, partly because their relaxed cells are denser than the measured ones."}, "notes": ["Local fields, which are strong in a molecule or a molecular ion, would lower the index most along its bonds, and can halve the birefringence. If p, d or f levels of I form a band edge, spin–orbit coupling mixes them, which can brighten a weak or forbidden transition, though not one that parity forbids, and can shrink the spread between polarisations.", "The onsets rest on HSE06's gap, which is too narrow in such crystals, and leave out excitons, which lower a real edge and so take back much of that error, or reverse it. In our two tests, that gap lay 0.3 and 0.4 eV above the measured edge of absorption.", "Coordinates of k are in the reciprocal axes of the conventional cell.", "The remaining notes are on the crystal's structure and ground state.", "r²SCAN binds monovalent Cu in halides too weakly against divalent Cu and the metal, by 0.3 to 0.5 eV for each Cu atom in our tests against measurement. So it makes the real CuCl, CuBr and CuI unstable, and halides with less Cu too stable.", "r²SCAN+rVV10 puts Cu's and Ag's filled d levels too high, so such a compound's gap is typically 0.6 to 1.1 eV too narrow, and can close."], "values": {"refractive_index_at_long_wavelengths": 1.85, "electronic_permittivity": 3.44, "refractive_index_at_589_nm": 1.91, "refractive_index_at_589_nm_by_polarisation": {"at 63° from c": 1.64, "at 38° from b": 2.01, "at 25° from a": 2.06}, "birefringence_at_long_wavelengths": 0.38, "birefringence_at_589_nm": 0.422, "abbe_number": 19, "onset_of_direct_absorption_at_1_per_μm_eV": 3.43, "onset_above_band_gap_eV": 0.09, "onset_of_direct_absorption_at_10_per_μm_eV": 4.22, "direct_absorption_at_589_nm_per_μm": 0, "efficiency_of_an_ideal_solar_cell_0.5_μm_thick_by_direct_absorption_percent": 1.6}, "structure": {"cell": {"a": 7.8, "b": 9.56, "c": 9.961, "alpha": 105.58, "beta": 104.29, "gamma": 110.02}, "sites": [["Cu", "2i", 0.0863, 0.1601, 0.1528], ["C", "2i", 0.0835, 0.3485, 0.9608], ["C", "2i", 0.1437, 0.0369, 0.396], ["C", "2i", 0.1743, 0.3933, 0.8684], ["C", "2i", 0.2125, 0.9332, 0.4317], ["C", "2i", 0.2777, 0.973, 0.238], ["C", "2i", 0.2872, 0.2421, 0.9599], ["C", "2i", 0.3216, 0.6596, 0.3724], ["C", "2i", 0.3738, 0.7776, 0.3138], ["C", "2i", 0.4008, 0.5492, 0.3537], ["C", "2i", 0.4272, 0.3307, 0.7846], ["C", "2i", 0.4724, 0.447, 0.7232], ["C", "2i", 0.5007, 0.2164, 0.7643], ["N", "2i", 0.1547, 0.2542, 0.0168], ["N", "2i", 0.1836, 0.0598, 0.2743], ["N", "2i", 0.2987, 0.8937, 0.331], ["N", "2i", 0.304, 0.3244, 0.8681], ["H", "2i", 0.0297, 0.6257, 0.01], ["H", "2i", 0.0716, 0.0991, 0.4494], ["H", "2i", 0.1586, 0.4663, 0.8047], ["H", "2i", 0.2147, 0.8891, 0.5209], ["H", "2i", 0.2204, 0.6521, 0.4306], ["H", "2i", 0.3232, 0.959, 0.1433], ["H", "2i", 0.3747, 0.1794, 0.9847], ["H", "2i", 0.3581, 0.455, 0.3965], ["H", "2i", 0.4157, 0.5366, 0.7387], ["H", "2i", 0.453, 0.1187, 0.802], ["I", "2i", 0.206, 0.7897, 0.7903]], "relaxed_in": "r²SCAN+rVV10", "starting_structure": "a measured one from the Crystallography Open Database"}, "ground_state": {"method": "r²SCAN+rVV10", "program": "dft", "energy_above_hull_meV_per_atom": 216, "magnetic_order": "none"}, "notes_on_the_results": {"notes": ["Every transition is moved up by 1.21 eV, which makes the least direct gap 3.35 eV, as in HSE06. That is also its band gap, to within 0.02 eV.", "The transition across r²SCAN+rVV10's least direct gap, at a point near k = (−0.22, 0.03, 0.57), is forbidden or nearly so: its Kane energy 2|p|²/m is under 0.01 eV. The first transition at that point whose mean Kane energy is 1 eV or more lies 2.05 eV higher.", "Some polarisation reaches 1 per μm at 3.39 eV, and at 3.50 eV all of them do, a spread of 0.11 eV. The first polarisation lies at 22° from b and the last at 38° from c, 88° apart.", "Up to 10 eV, the mean ε₂, smoothed by 0.1 eV, has peaks of 0.52 at 3.7 eV, 1.4 at 4.4 eV, 4.3 at 5.4 eV and 3.4 at 7.4 eV.", "The remaining notes are on the crystal's structure and ground state.", "Its volume ends 6% smaller than in the measured structure from which it began. The calculation leaves out thermal and zero-point expansion."]}, "run_times": {"this_property": ["HSE06 single point with band energies (56 atoms, 18 k-points, bands at 9 k-points): 30 s on 32 vCPUs (AMD EPYC).", "r²SCAN+rVV10 single point with independent-particle optics (56 atoms, 36 k-points, 259 bands, k·p interpolation between the k-points): 81 s on 16 vCPUs (Intel Xeon).", "r²SCAN+rVV10 single point with independent-particle optics (56 atoms, 36 k-points, 1 k-point for the optics, 75 empty bands): 59 s on 16 vCPUs (Intel Xeon).", "Together these used 53 vCPU-minutes."]}}